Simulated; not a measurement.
{"formula": "Zn2TaN3", "space_group": "Cmc2_1", "property": "point defect", "of": {"defect": "W on Ta's site"}, "method": {"name": "HSE06 supercell at one k-point, with the atoms held where r²SCAN left them after a search in PBEsol, and corrected for its size", "program": "VASP 6.6.1, with our DFT code for the band gap and the permittivities, and pydefect 0.10.1 for the correction", "known_error": "Twenty donors' levels were 0.13 eV from measured ones on average, but the eight deeper than 0.1 eV were 0.3 off and the worst 1.2."}, "notes": ["Charges from +1 to −1 were calculated, in a supercell of 72 atoms whose images lie 9.8 Å apart. There, at one mean-value k-point, away from Γ, VASP relaxed nine defect structures with PBEsol, and then, with r²SCAN, the best at each charge that the defect held. A relaxation stops, often at its first step in the second functional, once it is predicted to gain under 4 meV more in the first or 8 meV in the second, and that gain is counted. One that runs out of steps may have up to 50 meV left. The size correction (after Kumagai and Oba) uses a static permittivity of 11.3 to 12.6 by axis.", "Where W has a partly filled d or f shell, its levels are less sure, since its structures and spins are r²SCAN's, and a hybrid too can misplace such a shell.", "Only the nearest neighbours are listed, so longer bonds may be left out.", "The remaining notes are on the crystal's structure and ground state.", "The gap in r²SCAN is typically 20 to 30% too narrow, by our tests."], "caution": "Some of these results are doubtful; see the notes after them.", "values": {"host_band_gap_eV": 3.5, "stable_charges": [1, 0, -1], "transition_levels": [{"charges": "+1/0", "above_valence_band_eV": 2.79, "below_conduction_band_eV": 0.71}, {"charges": "0/-1", "above_valence_band_eV": 3.04, "below_conduction_band_eV": 0.45}]}, "structure": {"cell": {"a": 9.798, "b": 5.733, "c": 5.376}, "sites": [["Zn", "8b", 0.1721, 0.1616, 0], ["Ta", "4a", 0, 0.3298, 0.4902], ["N", "4a", 0, 0.3462, 0.8588], ["N", "8b", 0.1596, 0.1699, 0.3776]], "relaxed_in": "r²SCAN", "starting_structure": "a calculated one from the Materials Project"}, "ground_state": {"method": "r²SCAN", "program": "our DFT code", "energy_above_hull_meV_per_atom": 0, "magnetic_order": "none"}, "notes_on_the_results": {"notes": ["VASP then ran HSE06 on four of the defect's structures and on the perfect cell, with the atoms held. Those are the states that were stable in r²SCAN or might become so, and the hybrid hasn't tested any other charge. The valence-band top is the perfect cell's highest level, moved by r²SCAN's step from its k-point to the true top, and the gap of 3.5 eV is HSE06's by our DFT code. These values leave out spin–orbit coupling, which narrows the ground state's gap by 0.04 eV.", "As the Fermi level rises through the gap, the defect's charge goes from +1 to 0, then −1. (+1/0) lies 2.79 eV above the valence-band top and 0.71 eV below the conduction-band bottom. (0/−1) lies 3.04 eV above the valence-band top and 0.45 eV below the conduction-band bottom.", "Counting from the valence-band top, the study from r²SCAN's energies, in the same gap, has (+1/0) at 2.71 eV; (0/−1) unsettled at 3.15 eV. That study's energy at a charge of 0 isn't plain r²SCAN's, whose self-interaction tends to spread a carrier. The trapped electron's energy is taken from its orbital, as calculated in the same structure without that carrier.", "At a charge of +1, it has 4 N at 1.85 to 1.92 Å, where Ta had 4 N at 1.91 to 1.99 Å. At a charge of 0, with one unpaired electron and 70% of the atoms' spin on one W, it has 4 N at 1.86 to 2.01 Å, where Ta had 4 N at 1.91 to 1.99 Å. At a charge of −1, it has 4 N at 1.86 to 2.11 Å, where Ta had 4 N at 1.91 to 1.99 Å, and lies 0.3 Å off the site.", "With self-interaction taken out, the study in r²SCAN traps an electron 0.78 eV from the conduction-band bottom, at a charge of 0. Methods can differ by half an eV or more on such a carrier, even on one structure.", "HSE06 often makes so wide a gap too narrow, by a few tenths of an eV or, in the widest, by over 2 eV, so levels may lie further from one edge or both than is given, and one just inside the true gap may be missed."]}, "run_times": {"this_property": ["Our DFT code, r²SCAN single point (12 atoms, 72 k-points): 10 s on 4 vCPUs (AMD EPYC).", "Our DFT code, HSE06 single point with band energies (12 atoms, 64 k-points, bands at 2 k-points): 38 s on 16 vCPUs (AMD EPYC).", "Our DFT code, r²SCAN single point with band energies (12 atoms, 126 k-points, bands at 4 k-points): 13 s on 4 vCPUs (AMD EPYC).", "Our DFT code, r²SCAN DFPT Γ-point phonons, permittivity and Born charges with their ground state (12 atoms, 90 k-points, further k-points of its own for the field's response): 39 s on 16 vCPUs (Intel Xeon).", "pydefect, finite-size charge corrections, 16 runs: 2 to 4 s each on 4 vCPUs (AMD EPYC), summing to 46 s.", "Its runs, timed or not, include those on the perfect crystal, and the semilocal search for the defect's structures."]}}